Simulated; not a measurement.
{"material": "Hf(0001) on C(0001) (graphite structure)", "family": "metal films on ceramics with which they would react", "design": {"metal": "Hf(0001)", "substrate": "graphite(0001)"}, "interface": "Hf(0001) on C(0001) (graphite structure)", "metal_structure": "hcp", "model": "A clean film on a clean face, at 0 K. It is strained to a common cell with at least six of its atoms to a layer, and never to a smaller one or a multiple of that, even where the two lattices match, so it usually meets the face at many different sites. The work of adhesion is the work to part them, or twice the metal's surface energy if that is less. The contact angle follows from it by the Young–Dupré equation.", "method": "r²SCAN+rVV10 with PAW at 450 eV, in the DFT code. The learned potential PET-MAD searched for the face's reconstruction and the film's placing, and DFT relaxed the lowest that it found, with the ceramic's lower half held and the film's outer layers rigid. There is no dipole correction. The ceramic's surface energy is for a slab 50 Å thick, with four times the layers of the one under the film and all its atoms free, by r²SCAN+rVV10, with its own PAW datasets and a smooth cutoff centred on 450 eV, with a dipole correction and 0.05 eV of smearing. A slab half as thick gives the same within 1%. Each material's crystal, the ceramic's surface energy, the metal's and an insulator's band edges were calculated once beforehand, and aren't among this design's timed runs. The crystals and edges are from the DFT code, and a surface energy whose method isn't given above is from the DFT code.", "check_against_measurements": {"summary": "This method failed its check. On 45 pairs that would react, changes in the work of adhesion were 1.3 J/m² from those of liquid drops, mostly read at second hand, where 0.45 was allowed and predicting none gives 0.94. Under half of the large changes had the right sign. The drops' works were divided by 0.78, for temperature. A real drop lies on the products of its reaction, while this film lies on the unreacted crystal. The angle was not scored, and the height and any barrier are unchecked.", "properties": {}}, "caution": "Some of these results are doubtful; see the notes after them.", "work_of_adhesion_J_per_m2": 1.64, "work_to_part_J_per_m2": 1.64, "work_to_part_before_sides_relax_J_per_m2": 1.95, "work_to_part_by_PET_MAD_J_per_m2": 0.58, "given_back_as_sides_relax_J_per_m2": {"film": 0.1, "ceramic": 0.21}, "contact_angle_degrees": 104, "metal_surface_energy_J_per_m2": 2.17, "ceramic_surface_energy_mean_of_both_faces_J_per_m2": 0.22, "first_layer_above_highest_ceramic_atom_angstrom": 2.13, "first_layer_to_nearest_ceramic_atom": {"Hf–C": {"least_angstrom": 2.34, "mean_angstrom": 2.4, "film_atoms": 7, "film_atoms_near_the_least": 7, "near_means_within_angstrom": 0.35}}, "in_the_top_angstrom_of_a_cell_of_the_bare_face": "2 C", "area_angstrom2": 62.6, "film_principal_strains": [0.009, 0.009], "angle_as_laid_between_film_shortest_in_plane_bond_and_face_shortest_repeat_degrees": 10.9, "k_mesh": [4, 4, 1], "structure_relaxed_by_PET_MAD": {"cell_angstrom": [[-7.365, -4.252, 0.0], [0.0, -8.505, 0.0], [0.0, 0.0, 31.52]], "elements": ["C", "C", "C", "C", "C", "C", "C", "C", "C", "C", "C", "C", "C", "C", "C", "C", "C", "C", "C", "C", "C", "C", "C", "C", "C", "C", "C", "C", "C", "C", "C", "C", "C", "C", "C", "C", "C", "C", "C", "C", "C", "C", "C", "C", "C", "C", "C", "C", "C", "C", "C", "C", "C", "C", "C", "C", "C", "C", "C", "C", "C", "C", "C", "C", "C", "C", "C", "C", "C", "C", "C", "C", "C", "C", "C", "C", "C", "C", "C", "C", "C", "C", "C", "C", "C", "C", "C", "C", "C", "C", "C", "C", "C", "C", "C", "C", "Hf", "Hf", "Hf", "Hf", "Hf", "Hf", "Hf", "Hf", "Hf", "Hf", "Hf", "Hf", "Hf", "Hf", "Hf", "Hf", "Hf", "Hf", "Hf", "Hf", "Hf", "Hf", "Hf", "Hf", "Hf", "Hf", "Hf", "Hf"], "positions_angstrom": [[-6.174, -10.648, 5.5], [-4.947, -8.522, 5.5], [-6.174, -6.396, 5.5], [-2.492, -8.522, 5.5], [-3.719, -6.396, 5.5], [-4.947, -4.269, 5.5], [-1.264, -6.396, 5.5], [-2.492, -4.269, 5.5], [-3.719, -10.648, 5.5], [-0.037, -4.269, 5.5], [-1.264, -2.143, 5.5], [-0.037, -8.522, 5.5], [-4.947, -9.939, 5.5], [-3.719, -7.813, 5.5], [-4.947, -5.687, 5.5], [-1.264, -7.813, 5.5], [-2.492, -5.687, 5.5], [-3.719, -3.561, 5.5], [-0.037, -5.687, 5.5], [-1.264, -3.561, 5.5], [-2.492, -9.939, 5.5], [-6.174, -7.813, 5.5], [-0.037, -1.434, 5.5], [-6.174, -12.065, 5.5], [-6.138, -10.631, 9.065], [-4.91, -8.505, 9.065], [-6.138, -6.378, 9.065], [-2.455, -8.505, 9.065], [-3.683, -6.378, 9.065], [-4.91, -4.252, 9.065], [-1.228, -6.378, 9.065], [-2.455, -4.252, 9.065], [-3.683, -2.126, 9.065], [0.0, -4.252, 9.065], [-1.228, -2.126, 9.065], [0.0, 0.0, 9.065], [-6.138, -9.213, 9.065], [-4.91, -7.087, 9.065], [-6.138, -4.961, 9.065], [-2.455, -7.087, 9.065], [-3.683, -4.961, 9.065], [-4.91, -2.835, 9.065], [-1.228, -4.961, 9.065], [-2.455, -2.835, 9.065], [-3.683, -9.213, 9.065], [0.0, -2.835, 9.065], [-1.228, -0.709, 9.065], [0.0, -7.087, 9.065], [-6.139, -10.616, 12.831], [-4.911, -8.49, 12.835], [-6.139, -6.363, 12.833], [-2.456, -8.49, 12.833], [-3.684, -6.363, 12.835], [-4.912, -4.237, 12.832], [-1.229, -6.364, 12.833], [-2.456, -4.237, 12.833], [-3.684, -2.111, 12.833], [-0.001, -4.237, 12.835], [-1.228, -2.111, 12.832], [-0.001, 0.015, 12.832], [-4.912, -9.907, 12.833], [-3.684, -7.781, 12.835], [-4.912, -5.655, 12.834], [-1.229, -7.781, 12.833], [-2.456, -5.655, 12.835], [-3.684, -3.528, 12.833], [-0.001, -5.655, 12.834], [-1.229, -3.528, 12.834], [-2.456, -1.402, 12.833], [-6.139, -7.781, 12.835], [-0.001, -1.402, 12.832], [-6.139, -3.528, 12.832], [-6.109, -10.581, 16.266], [-4.895, -8.449, 16.429], [-6.133, -6.333, 16.261], [-2.442, -8.436, 16.266], [-3.66, -6.307, 16.32], [-4.887, -4.199, 16.155], [-1.215, -6.315, 16.166], [-2.44, -4.198, 16.083], [-3.656, -2.085, 16.318], [-7.368, -8.451, 16.326], [-1.218, -2.077, 16.154], [-7.35, -4.198, 16.307], [-6.129, -9.168, 16.364], [-4.9, -7.021, 16.363], [-6.114, -4.898, 16.407], [-2.439, -7.035, 16.189], [-3.67, -4.895, 16.092], [-4.897, -2.779, 16.185], [-1.22, -4.914, 16.097], [-2.429, -2.783, 16.092], [-3.655, -9.159, 16.361], [-7.348, -7.03, 16.183], [-1.21, -0.666, 16.414], [-7.36, -11.281, 16.418], [-5.099, -10.254, 18.416], [-7.35, -12.702, 18.603], [-6.357, -15.874, 18.414], [-9.482, -15.032, 18.401], [-8.304, -18.189, 18.416], [-11.628, -17.631, 18.408], [-10.598, -11.974, 18.416], [-6.63, -17.615, 20.943], [-8.817, -11.459, 20.946], [-7.695, -14.594, 20.942], [-10.819, -13.871, 20.94], [-9.811, -16.951, 20.848], [-5.547, -12.053, 20.948], [-11.971, -19.367, 20.941], [-5.245, -10.269, 23.506], [-7.35, -12.699, 23.506], [-6.297, -15.737, 23.506], [-9.454, -15.129, 23.506], [-8.402, -18.167, 23.506], [-11.558, -17.559, 23.506], [-10.506, -12.092, 23.506], [-6.648, -17.559, 26.02], [-8.752, -11.484, 26.02], [-7.7, -14.522, 26.02], [-10.857, -13.914, 26.02], [-9.805, -16.952, 26.02], [-5.596, -12.092, 26.02], [-11.909, -19.382, 26.02]]}, "structure_relaxed_by_DFT": {"cell_angstrom": [[-7.365, -4.252, 0.0], [0.0, -8.505, 0.0], [0.0, 0.0, 31.52]], "elements": ["C", "C", "C", "C", "C", "C", "C", "C", "C", "C", "C", "C", "C", "C", "C", "C", "C", "C", "C", "C", "C", "C", "C", "C", "C", "C", "C", "C", "C", "C", "C", "C", "C", "C", "C", "C", "C", "C", "C", "C", "C", "C", "C", "C", "C", "C", "C", "C", "C", "C", "C", "C", "C", "C", "C", "C", "C", "C", "C", "C", "C", "C", "C", "C", "C", "C", "C", "C", "C", "C", "C", "C", "C", "C", "C", "C", "C", "C", "C", "C", "C", "C", "C", "C", "C", "C", "C", "C", "C", "C", "C", "C", "C", "C", "C", "C", "Hf", "Hf", "Hf", "Hf", "Hf", "Hf", "Hf", "Hf", "Hf", "Hf", "Hf", "Hf", "Hf", "Hf", "Hf", "Hf", "Hf", "Hf", "Hf", "Hf", "Hf", "Hf", "Hf", "Hf", "Hf", "Hf", "Hf", "Hf"], "positions_angstrom": [[-6.174, -10.648, 5.5], [-4.947, -8.522, 5.5], [-6.174, -6.396, 5.5], [-2.492, -8.522, 5.5], [-3.719, -6.396, 5.5], [-4.947, -4.269, 5.5], [-1.264, -6.396, 5.5], [-2.492, -4.269, 5.5], [-3.719, -10.648, 5.5], [-0.037, -4.269, 5.5], [-1.264, -2.143, 5.5], [-0.037, -8.522, 5.5], [-4.947, -9.939, 5.5], [-3.719, -7.813, 5.5], [-4.947, -5.687, 5.5], [-1.264, -7.813, 5.5], [-2.492, -5.687, 5.5], [-3.719, -3.561, 5.5], [-0.037, -5.687, 5.5], [-1.264, -3.561, 5.5], [-2.492, -9.939, 5.5], [-6.174, -7.813, 5.5], [-0.037, -1.434, 5.5], [-6.174, -12.065, 5.5], [-6.138, -10.631, 9.065], [-4.91, -8.505, 9.065], [-6.138, -6.378, 9.065], [-2.455, -8.505, 9.065], [-3.683, -6.378, 9.065], [-4.91, -4.252, 9.065], [-1.228, -6.378, 9.065], [-2.455, -4.252, 9.065], [-3.683, -2.126, 9.065], [0.0, -4.252, 9.065], [-1.228, -2.126, 9.065], [0.0, 0.0, 9.065], [-6.138, -9.213, 9.065], [-4.91, -7.087, 9.065], [-6.138, -4.961, 9.065], [-2.455, -7.087, 9.065], [-3.683, -4.961, 9.065], [-4.91, -2.835, 9.065], [-1.228, -4.961, 9.065], [-2.455, -2.835, 9.065], [-3.683, -9.213, 9.065], [0.0, -2.835, 9.065], [-1.228, -0.709, 9.065], [0.0, -7.087, 9.065], [-6.122, -10.625, 12.456], [-4.895, -8.499, 12.458], [-6.122, -6.373, 12.455], [-2.44, -8.499, 12.456], [-3.667, -6.373, 12.461], [-4.895, -4.247, 12.458], [-1.212, -6.373, 12.46], [-2.44, -4.247, 12.467], [-3.667, -2.12, 12.461], [0.016, -4.247, 12.461], [-1.212, -2.12, 12.459], [0.016, 0.006, 12.454], [-4.895, -9.916, 12.458], [-3.667, -7.79, 12.458], [-4.895, -5.664, 12.458], [-1.212, -7.79, 12.457], [-2.44, -5.664, 12.465], [-3.667, -3.538, 12.464], [0.016, -5.664, 12.46], [-1.212, -3.538, 12.464], [-2.44, -1.412, 12.459], [-6.122, -7.79, 12.458], [0.015, -1.412, 12.456], [-6.122, -3.538, 12.456], [-6.107, -10.576, 15.756], [-4.899, -8.446, 15.867], [-6.138, -6.337, 15.746], [-2.451, -8.428, 15.757], [-3.676, -6.309, 15.835], [-4.896, -4.198, 15.758], [-1.213, -6.315, 15.761], [-2.444, -4.194, 15.828], [-3.66, -2.071, 15.835], [-7.361, -8.455, 15.828], [-1.222, -2.07, 15.763], [-7.354, -4.195, 15.795], [-6.123, -9.166, 15.817], [-4.912, -7.028, 15.81], [-6.133, -4.909, 15.887], [-2.445, -7.024, 15.752], [-3.682, -4.896, 15.713], [-4.895, -2.777, 15.738], [-1.218, -4.915, 15.716], [-2.433, -2.772, 15.715], [-3.664, -9.146, 15.819], [-7.357, -7.033, 15.74], [-1.218, -0.643, 15.892], [-7.347, -11.285, 15.893], [-5.147, -10.267, 17.958], [-7.353, -12.712, 18.138], [-6.326, -15.841, 17.948], [-9.455, -15.178, 18.06], [-8.43, -18.168, 18.058], [-11.538, -17.56, 18.054], [-10.565, -12.035, 17.968], [-6.63, -17.593, 20.472], [-8.808, -11.481, 20.514], [-7.68, -14.591, 20.508], [-10.837, -13.894, 20.479], [-9.808, -16.965, 20.549], [-5.553, -12.057, 20.507], [-11.943, -19.389, 20.479], [-5.242, -10.279, 23.07], [-7.347, -12.708, 23.07], [-6.295, -15.746, 23.07], [-9.451, -15.138, 23.07], [-8.399, -18.176, 23.07], [-11.556, -17.568, 23.07], [-10.504, -12.101, 23.07], [-6.646, -17.568, 25.584], [-8.75, -11.494, 25.584], [-7.698, -14.531, 25.584], [-10.854, -13.924, 25.584], [-9.802, -16.961, 25.584], [-5.593, -12.101, 25.584], [-11.906, -19.391, 25.584]]}, "notes_on_the_results": {"warnings": ["The ceramic itself would cleave for less than the work of adhesion, at 0.43 J/m².", "The film lies on a thinner slab than the surface energy is for, and wasn't tried on a thicker one.", "PET-MAD has no long-range dispersion, and widens the gaps between this crystal's layers. The lowest is held 6% too wide. DFT may have stopped before the upper ones closed, so a rise of the whole top layer isn't the film's doing, and the work to part may be a little low.", "By PET-MAD's energies of known phases, these two would react, by 1.08 eV an atom. This is their contact before any new phase has grown."]}, "run_times": ["search of a film's placings with PET-MAD (124 atoms): 95 s on 16 vCPUs (AMD EPYC).", "r²SCAN+rVV10 relaxation of a slab, 5 runs (28 to 124 atoms): 75 to 825 s each on 16 vCPUs (AMD EPYC, Intel Xeon)."]}